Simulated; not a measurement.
{"formula": "LaAgSb", "space_group": "P6_3/mmc", "property": "relaxed structure and formation energy", "method": {"name": "r²SCAN+rVV10", "program": "dft"}, "notes": ["A learned potential took the relaxation's first steps, and DFT finished it. No distortion of lower symmetry was looked for, except any that an order of spins or orbitals brings, so the crystal may be unstable against one.", "The values with spin–orbit coupling rest on a further run, with no atom moved. All the others leave it out.", "The hull is built from a list of measured and predicted phases of these elements, in the same method. Most of those were relaxed by a learned potential and then loosely by DFT, which in a few left the potential's cell as it was.", "In our tests the cohesive energies of 22 transition metals missed by 0.4 eV per atom on average, and a compound carries its elements' errors in proportion.", "The states at the Fermi level are averaged over about 0.1 eV.", "A label such as La1 counts that element's sites, in the structure's order.", "The formation energy is relative to double hcp La, fcc Ag and rhombohedral Sb.", "Our list of phases has no other structure of this formula, so none was compared."], "structure": {"cell": {"a": 4.697, "c": 16.893}, "sites": [["La", "2a", 0, 0, 0], ["La", "2b", 0, 0, 0.25], ["Ag", "4f", "1/3", "2/3", 0.1609], ["Sb", "4f", "1/3", "2/3", 0.6124]], "relaxed_in": "r²SCAN+rVV10", "before_relaxation": {"source": "a guess, made by putting other elements into another crystal's structure, and relaxing or resizing it with learned potentials", "space_group": "P6_3/mmc", "cell": {"a": 4.747, "c": 16.779}, "sites": [["La", "2a", 0, 0, 0], ["La", "2b", 0, 0, 0.25], ["Ag", "4f", "1/3", "2/3", 0.1592], ["Sb", "4f", "1/3", "2/3", 0.6128]]}}, "values": {"formation_energy_eV_per_atom": -0.924, "energy_above_hull_meV_per_atom": 90, "cohesive_energy_eV_per_atom": 4.32, "band_gap_eV": 0.0, "states_at_fermi_level_per_eV_per_atom": 0.08, "unenhanced_sommerfeld_coefficient_mJ_per_K2_per_mol_of_atoms": 0.19, "density_g_per_cm3": 7.58, "volume_Å3_per_atom": 26.9, "magnetic_order": "none", "formation_energy_with_spin_orbit_eV_per_atom": -0.926, "band_gap_with_spin_orbit_eV": 0.0, "states_at_fermi_level_with_spin_orbit_per_eV_per_atom": 0.08, "dimensions_of_bonding": 3, "is_polar": false, "nearest_neighbours_Å": {"Ag–Sb": 2.83, "La–Ag": 3.1, "La–Sb": 3.31}, "neighbours": {"La1": "6 Sb at 3.31 Å and 6 Ag at 3.84 Å", "La2": "6 Ag at 3.10 Å and 6 Sb at 3.57 Å", "Ag": "3 Sb at 2.83 Å, 1 Ag at 3.01 Å and 6 La (3 at 3.10 and 3 at 3.84 Å)", "Sb": "3 Ag at 2.83 Å and 6 La (3 at 3.31 and 3 at 3.57 Å)"}, "lowest_mixture_of_other_formulas": [{"formula": "LaSb", "space_group": "Fm-3m", "share_of_atoms": 0.667, "formation_energy_eV_per_atom": -1.52, "structure_is_from": "the Materials Project"}, {"formula": "Ag", "share_of_atoms": 0.333}], "energy_above_that_mixture_meV_per_atom": 90}, "notes_on_the_results": {"notes": ["The relaxed crystal is itself among the listed phases, one built by analogy with a form of LaAuSb.", "No lower state came from starting with parallel spins.", "It has no gap, as the valence and conduction bands overlap, by at least 0.30 eV.", "With spin–orbit coupling it has no gap, as the valence and conduction bands overlap by at least 0.31 eV. Without it there is none, as they overlap by at least 0.30 eV. The two overlaps come from different k-points, so a change in them needn't all be the coupling's."], "on_the_method": {"known_error": "On compounds with a large volume per atom in our tests, it missed measured formation enthalpies by 0.06 eV per atom and volumes by 1.7% on average. Its competing phases and elements may have used any of our builds. Put on one zero, their energies agreed within 0.13 meV per atom in nine of ten, but about one magnetic run in fifty ended in another state."}}, "run_times": {"relaxation_and_ground_state": ["The learned potential PET-MAD, first guess at the structure, which DFT may not use (12 atoms): 14 s on 4 vCPUs (AMD EPYC).", "r²SCAN+rVV10 single point, 2 runs (12 atoms): 11 s (192 k-points, light settings) and 16 s (50 k-points, spin-polarised) on 4 vCPUs (AMD EPYC).", "r²SCAN+rVV10 single point, 3 runs (12 atoms): from 8 s (363 k-points) to 20 s (192 k-points, spin-polarised, light settings) on 16 vCPUs, summing to 36 s.", "r²SCAN+rVV10 relaxation (12 atoms, 192 k-points, 5 steps): 23 s on 16 vCPUs (Intel Xeon).", "r²SCAN+rVV10 single point with band energies, 3 runs (12 atoms, 243 k-points): from 8 s (bands at 15 k-points) to 19 s (bands at 78 k-points) on 16 vCPUs, summing to 45 s.", "r²SCAN+rVV10 single point with density of states (12 atoms, 72 k-points, 576-point k-mesh for the density of states): 35 s on 16 vCPUs (Intel Xeon).", "r²SCAN+rVV10+SOC single point with density of states (12 atoms, 72 k-points, 576-point k-mesh for the density of states): 18 s on 16 vCPUs (AMD EPYC).", "r²SCAN+rVV10+SOC single point with band energies (12 atoms, 72 k-points, bands at 9 k-points): 13 s on 16 vCPUs (AMD EPYC).", "Together these used 48 vCPU-minutes."]}}